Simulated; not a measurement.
{"formula": "LaCu2PuO2Te2", "space_group": "P4mm", "property": "refractive index and optical absorption", "method": {"name": "r²SCAN by independent particles, moved to HSE06's gap, without excitons, local fields, phonons or spin–orbit coupling", "program": "dft", "known_error": "We have no test on magnets, and in our tests on 54 other crystals with direct gaps over 1.2 eV, it missed the refractive index measured below the gap by 3% on average."}, "notes": ["Spin–orbit coupling, which is left out, splits a partly filled f shell, and may change the gap and this spectrum markedly.", "The onsets share the error of HSE06's gap. We have no test on such magnets, and in our tests on four magnetic dioxides of actinides HSE06 missed the measured gap by 0.3 eV on average.", "The remaining notes are on the crystal's structure and ground state.", "A partly filled 5f shell has several states in r²SCAN, and a calculation can end in one that is up to 0.1 eV per atom above the lowest, with another gap and another ranking of the magnetic orders.", "r²SCAN puts the filled 5f levels of plutonium too high and the empty ones too low, so the real gap may be much wider than r²SCAN's.", "r²SCAN can choose the wrong magnetic order, or give one to a crystal that really has none."], "caution": "Some of these results are doubtful; see the notes after them.", "values": {"refractive_index_at_long_wavelengths": 2.73, "electronic_permittivity": 7.46, "refractive_index_at_589_nm": 2.97, "refractive_index_at_589_nm_by_polarisation": {"across c": 2.95, "along c": 3.01}, "birefringence_at_long_wavelengths": 0.048, "birefringence_at_589_nm": 0.283, "abbe_number": null, "onset_of_direct_absorption_at_1_per_μm_eV": 1.93, "onset_above_band_gap_eV": 0.03, "onset_of_direct_absorption_at_10_per_μm_eV": 3.56, "direct_absorption_at_589_nm_per_μm": 4.5, "efficiency_of_an_ideal_solar_cell_0.5_μm_thick_by_direct_absorption_percent": 23.7}, "structure": {"cell": {"a": 4.134, "c": 9.368}, "sites": [["La", "1a", 0, 0, 0], ["Cu", "2c", 0.5, 0, 0.3746], ["Pu", "1b", 0.5, 0.5, 0.7497], ["O", "2c", 0.5, 0, 0.8685], ["Te", "1a", 0, 0, 0.5495], ["Te", "1b", 0.5, 0.5, 0.197]], "relaxed_in": "r²SCAN", "starting_structure": "a calculated one from the Open Quantum Materials Database"}, "ground_state": {"method": "r²SCAN", "program": "dft", "energy_above_hull_meV_per_atom": 32, "magnetic_order": "antiferromagnetic"}, "notes_on_the_results": {"notes": ["Every transition is moved up by 1.41 eV, which makes the least direct gap 1.89 eV, as in HSE06. That is also its band gap.", "The transition across r²SCAN's least direct gap is weak: its Kane energy 2|p|²/m is 0.01 eV, as a mean over polarisations (0.02 across c and 0.00 along c). The first transition at that point whose mean Kane energy is 1 eV or more lies 1.97 eV higher.", "The polarisations' onsets lie close together: their spread, from where one reaches 1 per μm to where all do, is 0.06 eV.", "Up to 9 eV, the mean ε₂, smoothed by 0.1 eV, has peaks of 1.3 at 2.2 eV, 12 at 4.7 eV and 10 at 7.2 eV.", "Light of 589 nm lies above the direct gap, so the index there is the real part of a complex one, which we haven't tested and which can change fast with the wavelength. The mean index doesn't rise from 656 nm to 486, where it is 3.03 and 2.98, so it has no Abbe number.", "Sunlight (AM1.5G) offers 17.2 mA/cm² above the band gap of 1.89 eV, of which a film 500 nm thick on a mirror, with no reflection at its front, absorbs 16.2. With only the radiative loss of a perfect absorber with that gap, a film's efficiency would be 23.7%. That is as uncertain as the absorption near the edge.", "The shift exceeds the gap that it corrects, so the strength of the absorption near the edge is uncertain. Where that absorption is strong, the index is uncertain too, even at long wavelengths. In a magnet one shift for all transitions is crude, and those within an ion's own shell, which colour many such crystals, are missing. Its magnetic order, with its orbitals, has less symmetry than the given structure, and so adds to any difference between polarisations. Domains, or warmth, would average that part out. With Pu, spin–orbit coupling could lower the edge by anything from almost nothing to about 1.2 eV, and no value from this spectrum is corrected for that. If p, d or f levels of Pu and Te form a band edge, spin–orbit coupling mixes them, which can brighten a weak or forbidden transition, though not one that parity forbids. r²SCAN misplaces the f levels of La and Pu, so the transitions from or to them are unreliable.", "The order of its spins splits polarisations that the given structure makes alike, so the spread of the onsets is unsure, and the birefringence may owe something to that order.", "The remaining notes are on the crystal's structure and ground state.", "The ground state's moments on plutonium are the spins alone, without the orbital moments that spin–orbit coupling brings. The real moments on plutonium, and their order, may be quite different, or they may vanish.", "In its magnetic order, a distortion strains the crystal by up to 0.2%, which is averaged out in the structure that is given."]}, "run_times": {"this_property": ["HSE06 single point with band energies, 2 runs (16 atoms, 45 k-points, bands at 10 k-points, spin-polarised): 12 min to 4.2 h each on 16 vCPUs.", "PBEsol+U single point, 2 runs (16 atoms, 8 k-points, spin-polarised): 46 s each on 4 vCPUs (Intel Xeon).", "PBEsol+U search for the lowest filling of the orbitals (16 atoms, 8 k-points, spin-polarised, light settings): 11 min on 4 vCPUs (Intel Xeon).", "r²SCAN single point with independent-particle optics (16 atoms, 288 k-points, 110 empty bands, k·p interpolation between the k-points, spin-polarised): 62 min on 32 vCPUs (Intel Xeon).", "r²SCAN single point with independent-particle optics (16 atoms, 288 k-points, 1 k-point for the optics, 68 empty bands, spin-polarised): 6.6 min on 16 vCPUs (AMD EPYC).", "Together these used 106 vCPU-hours."]}}